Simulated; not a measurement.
{"formula": "C20H5F5", "space_group": "P-1", "property": "Bader charges", "method": {"name": "r²SCAN+rVV10, with Bader's analysis of an all-electron density by linearised augmented plane waves (LAPW), on the structure that was relaxed by PAW", "program": "dft", "known_error": "We give no figure for the error by LAPW, which is used since the crystal has a C–C bond under 1.3 Å. How the electrons of a short C–C bond, triple or double, are divided between its two carbons is sensitive to the method and the basis, so those carbons' own charges are less sure than an element's mean."}, "notes": ["Sites are numbered by element in the order of the structure's list, and are given only where an element's atoms differ by 0.05 e or more.", "A Bader charge is not an oxidation state: in a salt it's usually smaller, and in an alloy it also counts how the atoms share the space.", "Our own script averages the atoms' charges, and gives any maximum of the density on a bond between two like atoms of a non-metal or metalloid to those atoms.", "The remaining notes are on the crystal's structure and ground state.", "In a crystal of molecules, the gap in r²SCAN+rVV10 was typically 35 to 45% narrower than by G₀W₀ in our tests."], "values": {"mean_charges_e": {"C": 0.15, "H": 0.05, "F": -0.67}, "charges_of_unlike_sites_e": {"C1": -0.01, "C2": 0.0, "C3": -0.03, "C4": 0.09, "C5": -0.14, "C6": -0.01, "C7": -0.01, "C8": -0.04, "C9": -0.01, "C10": 0.02, "C11": -0.03, "C12": 0.63, "C13": 0.65, "C14": -0.01, "C15": -0.04, "C16": -0.07, "C17": 0.15, "C18": 0.64, "C19": 0.66, "C20": 0.66}, "mean_basin_volumes_Å3": {"C": 11.5, "H": 6.7, "F": 15.5}}, "structure": {"cell": {"a": 7.294, "b": 7.71, "c": 13.869, "alpha": 89.27, "beta": 96.71, "gamma": 112.35}, "sites": [["C", "2i", 0.0713, 0.0162, 0.2204], ["C", "2i", 0.0906, 0.1588, 0.2855], ["C", "2i", 0.1267, 0.0581, 0.1275], ["C", "2i", 0.1668, 0.3467, 0.258], ["C", "2i", 0.1829, 0.4916, 0.3229], ["C", "2i", 0.195, 0.6202, 0.3774], ["C", "2i", 0.2032, 0.2442, 0.0998], ["C", "2i", 0.2114, 0.7654, 0.4335], ["C", "2i", 0.2241, 0.3882, 0.1642], ["C", "2i", 0.2294, 0.9042, 0.4825], ["C", "2i", 0.2527, 0.0555, 0.5347], ["C", "2i", 0.2415, 0.5868, 0.8454], ["C", "2i", 0.26, 0.733, 0.9073], ["C", "2i", 0.2719, 0.1946, 0.5839], ["C", "2i", 0.2891, 0.34, 0.6402], ["C", "2i", 0.3015, 0.4696, 0.6939], ["C", "2i", 0.3173, 0.6179, 0.7556], ["C", "2i", 0.3535, 0.9166, 0.8798], ["C", "2i", 0.4137, 0.8054, 0.731], ["C", "2i", 0.4322, 0.9531, 0.792], ["H", "2i", 0.0137, 0.872, 0.2426], ["H", "2i", 0.0487, 0.1275, 0.3579], ["H", "2i", 0.1111, 0.946, 0.0769], ["H", "2i", 0.2457, 0.2767, 0.0274], ["H", "2i", 0.2832, 0.5332, 0.1434], ["F", "2i", 0.1478, 0.4116, 0.8725], ["F", "2i", 0.1885, 0.6991, 0.9927], ["F", "2i", 0.3703, 0.0587, 0.9383], ["F", "2i", 0.4921, 0.8422, 0.6481], ["F", "2i", 0.5281, 0.1296, 0.7686]], "relaxed_in": "r²SCAN+rVV10", "starting_structure": "a measured one from the Crystallography Open Database"}, "ground_state": {"method": "r²SCAN+rVV10", "program": "dft", "energy_above_hull_meV_per_atom": 555, "magnetic_order": "none"}, "notes_on_the_results": {"notes": ["The basins leave out 5% of the cell, where the density is under 0.001 electrons per bohr³.", "The remaining notes are on the crystal's structure and ground state.", "Its volume ends 7% smaller than in the measured structure from which it began. The calculation leaves out thermal and zero-point expansion."]}, "run_times": {"this_property": ["r²SCAN+rVV10 all-electron LAPW single point with Bader charges (60 atoms, 60 k-points): 12 min on 16 vCPUs (Intel Xeon)."]}}